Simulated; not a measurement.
{"formula": "Sr3WO6", "space_group": "R-3", "property": "point defect", "of": {"defect": "La on Sr's site"}, "method": {"name": "HSE06 supercell at one k-point, with the atoms held where r²SCAN left them after a search in PBEsol, and corrected for its size", "program": "VASP 6.6.1, with our DFT code for the band gap and the permittivities, and pydefect 0.10.1 for the correction"}, "notes": ["Charges from +1 to −1 were calculated, in a supercell of 60 atoms whose images lie 9.8 Å apart. There, at one mean-value k-point, away from Γ, VASP relaxed ten defect structures with PBEsol, and then, with r²SCAN, the best at each charge that the defect held. A relaxation stops, often at its first step in the second functional, once it is predicted to gain under 4 meV more in the first or 8 meV in the second, and that gain is counted. One that runs out of steps may have up to 50 meV left. The size correction (after Kumagai and Oba) uses a static permittivity of 11.9 to 13.5 by axis.", "Only the nearest neighbours are listed, so longer bonds may be left out.", "In such a compound of W, HSE06's gap may be too wide as well as too narrow, and the levels' depths err with it.", "The remaining notes are on the crystal's structure and ground state.", "In a wide-gap oxide of Ti, V, Nb, Ta, Mo or W, the gap in r²SCAN is typically 0 to 15% below the measured edge of absorption, by our tests."], "caution": "Some of these results are doubtful; see the notes after them.", "structure": {"cell": {"a": 9.828, "c": 11.479}, "sites": [["Sr", "18f", 0.0403, 0.2696, 0.2061], ["W", "3a", 0, 0, 0], ["W", "3b", 0, 0, 0.5], ["O", "18f", 0.0256, 0.1707, 0.9013], ["O", "18f", 0.0259, 0.1764, 0.4071]], "relaxed_in": "r²SCAN", "starting_structure": "a calculated one from the Alexandria database"}, "values": {"host_band_gap_eV": 4.73, "stable_charges": [1, 0], "further_charges_may_be_stable": true, "transition_levels": [{"charges": "+1/0", "above_valence_band_eV": 4.08, "below_conduction_band_eV": 0.65}]}, "ground_state": {"method": "r²SCAN", "program": "our DFT code", "energy_above_hull_meV_per_atom": 22, "magnetic_order": "none"}, "notes_on_the_results": {"notes": ["VASP then ran HSE06 on two of the defect's structures and on the perfect cell, with the atoms held. Those are the states that were stable in r²SCAN or might become so, with any other spin that lay lowest in PBEsol but that neither of the two could hold, and the hybrid hasn't tested any other charge. The valence-band top is the perfect cell's highest level, moved by r²SCAN's step from its k-point to the true top, and the gap of 4.7 eV is HSE06's by our DFT code. These values leave out spin–orbit coupling, which narrows the ground state's gap by 0.06 eV.", "As the Fermi level rises through the gap, the defect's charge goes from +1 to 0. (+1/0) lies 4.08 eV above the valence-band top and 0.65 eV below the conduction-band bottom. No negative state was found to be stable in the gap (but no starting structure put a second electron into the first one's distortion).", "Counting from the valence-band top, the study from r²SCAN's energies, in the same gap, has (+1/0) at 3.75 eV. That study's energy at a charge of 0 isn't plain r²SCAN's, whose self-interaction tends to spread a carrier. The trapped electron's energy is taken from its orbital, as calculated in the same structure without that carrier.", "At a charge of +1, it has 6 O at 2.37 to 2.49 Å, where Sr had 6 O at 2.46 to 2.59 Å. At a charge of 0, with one unpaired electron and 82% of the atoms' spin on one W, it has 6 O at 2.36 to 2.51 Å, where Sr had 6 O at 2.46 to 2.59 Å.", "With self-interaction taken out, the study in r²SCAN traps an electron 0.98 eV from the conduction-band bottom, at a charge of 0. Methods can differ by half an eV or more on such a carrier, even on one structure.", "Where La has a partly filled d or f shell, its levels are less sure, since its structures and spins come from semilocal functionals, and a hybrid too can misplace such a shell. At a charge of −1 the extra electrons spread widely from each of the search's usual starting structures that settled in PBEsol, whose conduction band lies too low. So four distorted starting structures were relaxed again at a k-point where that band lies 0.14 eV higher. None gave a settled structure with those electrons localised in the gap. A DX centre isn't ruled out.", "The remaining notes are on the crystal's structure and ground state.", "The crystal lies 22 meV per atom above another structure of this formula, one from the Materials Project in space group P1."], "on_the_method": {"known_error": "Twenty donors' levels were 0.13 eV from measured ones on average, but the eight deeper than 0.1 eV were 0.3 off and the worst 1.2."}}, "run_times": {"this_property": ["Our DFT code, r²SCAN single point (20 atoms, 32 k-points): 9 s on 4 vCPUs (Intel Xeon).", "Our DFT code, HSE06 single point with band energies (20 atoms, 3×3×3 k-mesh, bands at 1 k-point): 35 s on 16 vCPUs (AMD EPYC).", "Our DFT code, r²SCAN single point with band energies (20 atoms, 54 k-points, bands at 4 k-points): 16 s on 4 vCPUs (Intel Xeon).", "Our DFT code, r²SCAN DFPT Γ-point phonons, permittivity and Born charges with their ground state (20 atoms, 32 k-points, further k-points of its own for the field's response): 34 s on 16 vCPUs (AMD EPYC).", "pydefect, finite-size charge corrections, 18 runs: 2 to 3 s each on 4 vCPUs, summing to 40 s.", "Its runs, timed or not, include those on the perfect crystal, and the semilocal search for the defect's structures."]}}